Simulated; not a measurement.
{"formula": "Co3O4", "space_group": "Fd-3m", "property": "the electronic and static permittivities, Born charges and optical vibrations at Γ", "method": {"name": "the dielectric response, starting from the crystal as relaxed in r²SCAN", "program": "our DFT code", "run_in": "PBEsol+U", "as_run": ["Perturbation theory here doesn't take r²SCAN with spin, so the crystal was relaxed again in PBEsol+U, with a U of 3.32 eV on Co. Its cell is then the same size, and its gap on the k-mesh is 1.94 eV."], "in_general": "Perturbation theory gives the electronic permittivity and Born charges, without dispersion corrections. Where it can't take the ground state's functional, the crystal is relaxed in another. Harmonic vibrations give the ions' part. Against measurements, r²SCAN's electronic permittivity was typically 5% off (HSE06's 2%), at worst 31% high or 66% low, and the top frequency 3%. Across 120 crystals, r²SCAN's static permittivity was typically 4% off below 20, and 21% above. Our DFT code gives the electrons' response and force constants. A repeat uses VASP. Our own scripts take slopes where VASP gives only forces or Berry phases, impose symmetry and sum rules, find the modes, and apply Gonze and Lee's formulas.", "caveats": ["In our tests on other crystals, without a U, PBEsol's electronic permittivity was typically 10% above measurement, and more at narrow gaps."]}, "notes": ["Our DFT code calculated the response to a field and the vibrations at Γ by perturbation theory in PBEsol+U, for the relaxed crystal, in its magnetic order and averaged over that order's domains."], "values": {"electronic_permittivity": 8.13, "static_permittivity": 11.1, "refractive_index": 2.852, "birefringence": 0, "lowest_optical_vibration_at_Γ_in_cm⁻¹": 197, "highest_vibration_at_Γ_without_the_longitudinal_shift_in_cm⁻¹": 698, "highest_vibration_at_Γ_with_the_longitudinal_shift_in_cm⁻¹": 699}, "structure": {"origin_choice": 2, "cell": {"a": 8.045}, "sites": [["Co", "8a", 0.125, 0.125, 0.125], ["Co", "16d", 0.5, 0.5, 0.5], ["O", "32e", 0.2633, 0.2633, 0.2633]], "relaxed_in": "r²SCAN", "starting_structure": "a measured one from the Crystallography Open Database"}, "notes_on_the_results": {"notes": ["Perturbation theory here doesn't take r²SCAN with spin, so the crystal was relaxed again in PBEsol+U, with a U of 3.32 eV on Co. Its cell is then the same size, and its gap on the k-mesh is 1.94 eV. In our tests on other crystals, without a U, PBEsol's electronic permittivity was typically 10% above measurement, and more at narrow gaps.", "Electronic permittivity ε∞, with the ions held: 8.13. Well below the gap and above the vibrations, the mean gives a refractive index of 2.852.", "Born charges in e, as means over directions: Co1 +2.37, Co2 +2.33 (principal values +1.73, +1.73 and +3.53), O −1.76.", "Static permittivity, with the ions free and the cell held: 11.1. Of the 2.99 that the ions add to the mean, 1.65 comes from the vibration at 580 cm⁻¹ (kinetic energy 69% O and 31% Co), 0.72 from that at 222 cm⁻¹ (88% Co and 12% O) and 0.45 from that at 665 cm⁻¹ (85% O and 15% Co). The polar vibrations' mean frequency, weighted by what each adds and taken over inverse squares, is 372 cm⁻¹.", "Optical vibrations at Γ, without the longitudinal shift, in cm⁻¹: 197 (×3), 222* (×3), 240 (×3), 368 (×2), 394* (×3), 470 (×3), 478, 502 (×2), 529 (×2), 534 (×3), 539 (×3), 580* (×3), 625 (×3), 665* (×3), 681, 698. Those marked * are infrared-active. The lowest one's kinetic energy is 93% Co, and the highest one's 100% O. With the field that a long polar wave brings, the highest frequency in any direction is 699 cm⁻¹, and that vibration's kinetic energy is 78% O and 22% Co."]}, "run_times": {"this_calculation": ["Our DFT code, PBEsol+U single point, 2 runs (28 atoms, 32 k-points, spin-polarised): 33 to 40 s each on 4 vCPUs (Intel Xeon).", "Our DFT code, PBEsol+U single point (28 atoms, 196 k-points, spin-polarised): 36 s on 16 vCPUs (Intel Xeon).", "Our DFT code, PBEsol+U search for the lowest filling of the orbitals (28 atoms, 16 k-points, spin-polarised, light settings): 2.1 min on 4 vCPUs (Intel Xeon).", "Our DFT code, PBEsol+U relaxation (28 atoms, 32 k-points, spin-polarised, 4 steps): 38 s on 16 vCPUs (Intel Xeon).", "Our DFT code, PBEsol+U single point with band energies, 3 runs (28 atoms, 196 k-points, spin-polarised): from 29 s (bands at 35 k-points) to 41 s (bands at 19 k-points) on 16 vCPUs (AMD EPYC), summing to 1.7 min.", "Our DFT code, PBEsol+U DFPT Γ-point phonons, permittivity and Born charges with their ground state (28 atoms, 64 k-points, 128-point k-mesh for the field's response in a reduced basis, spin-polarised): 32 min on 16 vCPUs (AMD EPYC).", "Together these used 9.5 vCPU-hours."]}}